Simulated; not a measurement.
{"series": "The residual resistivity of CoSi2 (fluorite) with C between the sites (begun at the place that a learned potential chose)", "what_changes": "their number", "about": "These values are gathered from the members' own records, and the series may have further members that aren't given here. A pair of members is compared in the methods that have both. The methods disagree on it if two put it in opposite orders, each by more than any stated margin, and it's otherwise too close to tell if one is within that margin. Signs are counted likewise. A percentage is null where the mean size is within the margin. Agreement between methods doesn't show that they're right.", "quantities": [{"quantity": "the residual resistivity, in µΩ·cm", "methods_and_checks": ["The Kubo–Greenwood formula on plane-wave DFT in VASP, with our own extrapolation from an added scattering rate η to none, in three random supercells of about 200 sites, with their atoms at rest after relaxations by a learned potential and then PBEsol. That potential alone chose the place between the sites. The cells' scatter leaves a value unsure by several per cent or more, in all the methods alike, so close members' order is unsure. We didn't calculate whether a crystal would hold so much disorder. We compared about 680 of our results with about 3 defects for each 100 sites, in PBEsol, with the dilute limit by another method and program, which they needn't match exactly. In hosts with ample carriers, about 530 defects with no spin gave a median of 0.99 times that limit, with four fifths between 0.78 and 1.22 times, and all between 0.3 and 2.5. Another 70 weak scatterers, whose limit is under 5 µΩ·cm, gave 0.8 to 2.3 times, and 34 that were run with spin 0.2 to 1.9. In semimetals and other hosts with few carriers, 46 gave 0.1 to 3.3 times. That leaves out the cases that we call unresolved and ten whose guests lay in another place, and no larger amount was compared. The functionals share these errors, so their spread is no bound on them. This method narrowly passed its lab check on crystals. r²SCAN (or PBEsol, for three with moments) was off by a factor of 1.32 on average, where our limit for passing is 1.35, against the measured residual resistivities of 21 crystals with 2 to 26% of vacancies or solutes. It gave 0.6 to 1.3 times the measured value, but 3.5 times for one nitride whose perfect crystal is unstable. It put in the right order all ten pairs that differ only in amount, and whose measured values differ by over 20%. None had interstitials or exchanged atoms, and none was of NiAl, TiN, Ru, Mo, Rh or Ir."], "members": [{"member": "2.9 for each 100 of all its sites", "note": "A relaxation stopped early, with forces of up to 0.09 eV/Å and pressures of up to 0.5 GPa.", "r²SCAN": 62.8, "PBEsol": 61.0, "LDA": 60.8}, {"member": "5.8 for each 100 of all its sites", "note": "In the relaxation up to 7 of a cell's atoms on sites moved by over 0.6 Å, so many of its defects may have changed their form, and the name says only how they began. A relaxation stopped early, with forces of up to 0.18 eV/Å and pressures of up to 0.6 GPa.", "r²SCAN": 175.0, "PBEsol": 165.0, "LDA": 163.0}, {"member": "12.1 for each 100 of all its sites", "note": "Above about 300 µΩ·cm, localisation and the functionals' too small gaps matter, so the true value may be far higher. In the relaxation up to 21% of a cell's atoms on sites moved by over 0.6 Å, so the lattice has partly rebuilt itself, and the name says only how it began. A cell changed its shape by 4%, which a film's surroundings might not allow. A relaxation stopped early, with forces of up to 0.39 eV/Å and pressures of up to 0.4 GPa.", "r²SCAN": 329.0, "PBEsol": 302.0, "LDA": 298.0}], "agreement": {"margin": 2.0, "all methods": {"on_each_member's_sign": {"agree": 3, "disagree": 0}, "on_each_pair's_order": {"agree": 3, "disagree": 0}}, "PBEsol against r²SCAN": {"on_each_member's_sign": {"agree": 3, "disagree": 0}, "on_each_pair's_order": {"agree": 3, "disagree": 0}, "mean_difference": -12.9, "mean_absolute_difference_as_percent_of_the_mean_size": 6.8, "mean_absolute_difference_in_changes_between_members_as_percent_of_their_mean_size": 9.5}, "LDA against r²SCAN": {"on_each_member's_sign": {"agree": 3, "disagree": 0}, "on_each_pair's_order": {"agree": 3, "disagree": 0}, "mean_difference": -15.0, "mean_absolute_difference_as_percent_of_the_mean_size": 7.9, "mean_absolute_difference_in_changes_between_members_as_percent_of_their_mean_size": 10.9}}}]}